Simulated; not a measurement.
{"title": "HF breaking the last Si–C back bond of (*CH₂)SiF(CH₃)₂, on α-cristobalite SiO₂(101) with 4.9 single silanols per nm²", "sort": "cleavage of the last back bond", "process": "chemical etching, by neutral molecules or atoms in a vacuum, with no ions, light or solvent", "equation": "(*CH₂)SiF(CH₃)₂ + HF(g) → *CH₃ + SiF₂(CH₃)₂(g)", "notation": "A star marks an atom that is bound to the rest of the solid, a dot a dangling bond, and (g) one molecule or atom in the gas.", "surface": "α-cristobalite SiO₂(101) with 4.9 single silanols per nm². In place of one OH, a further Si atom with CH₃, CH₃ and F was bound to the surface through CH₂.", "molecules": ["HF, hydrogen fluoride"], "series": [{"series": "A molecule breaks one of a surface atom's bonds (the proton's relay: none; the surface: α-cristobalite SiO₂(101) with 4.9 single silanols per nm²; the site: 1; the bond: to *CH₂ (a back bond); the atom's end groups: F(CH₃)₂; the atom's bonds to the solid: 1; the added atom: Si through CH₂)", "what_changes": "the etchant", "here": "HF"}, {"series": "A molecule breaks one of a surface atom's bonds (the etchant: HF; the surface: α-cristobalite SiO₂(101) with 4.9 single silanols per nm²; the site: 1; the bond: to *CH₂ (a back bond); the atom's end groups: F(CH₃)₂; the atom's bonds to the solid: 1; the added atom: Si through CH₂)", "what_changes": "the proton's relay", "here": "none"}, {"series": "A molecule breaks one of a surface atom's bonds (the etchant: HF; the proton's relay: none; the surface: α-cristobalite SiO₂(101) with 4.9 single silanols per nm²; the site: 1; the bond: to *CH₂ (a back bond); the atom's bonds to the solid: 1; the added atom: Si through CH₂)", "what_changes": "the atom's end groups", "here": "F(CH₃)₂"}], "method": {"slab": "The slab was cut from the bulk crystal, with two sheets of tetrahedra. Its lowest layers are held at the bulk's places, and their cut bonds are capped with H. Its top was annealed with the learned potential PET-MAD-S 1.6, and r²SCAN+rVV10 then chose among several forms. For this record DFT relaxed all but the 40 held atoms of the slab's 123 (Si₃₃C₃H₂₃O₆₃F), in a periodic cell of 12.86 by 12.86 Å at 99° (1.63 nm²) that is 27.5 Å high. The cell's sides and the held atoms' places were set beforehand, with our DFT code, another plane-wave PAW code.", "dft": "Plane-wave PAW DFT in VASP 6.6.1, with a cutoff of 500 eV, the Γ point alone, Gaussian smearing of 0.01 eV and a dipole correction. Each gas is one molecule in a box, at the same cutoff. The PAW datasets are VASP's C_GW_new, F_GW_new, H_GW, O_GW_new and Si, whose projectors are applied in real space on slabs. Structures were converged on r²SCAN+rVV10's own forces, to 0.03 eV/Å unless a doubt says otherwise, by our optimiser, in which a learned potential only chooses the next point. Each energy is then a single point from a fresh start, with its total moment held at a whole number. Where a closed shell on a slab had orbitals that polarise easily, or a narrow gap, a start with opposed moments was tried too, and a triplet if that won, if the gap was narrow or, in r²SCAN+rVV10, if one atom had filled and empty levels close together. A molecule with a small gap was tried at other total moments. Other methods began from r²SCAN+rVV10's moments, and on a slab kept an open shell's total. The lowest state is given, and that search can miss a lower one. The values in HSE06-D3(BJ), rev-vdW-DF2 and RPBE are such single points on r²SCAN+rVV10's structures, and not those methods' own minima or saddles. RPBE has no dispersion term, so can put a state that dispersion binds, as it does a large adsorbed molecule, far too high. The values on a finer k-mesh are single points on the same structures. Short launches in RPBE start each run, seed its spins, and print the charges of r²SCAN+rVV10's orbitals, which they then hold still. Their energies and forces, of which VASP can warn, aren't used. HSE06's exact exchange is on VASP's coarser grid (PRECFOCK = Fast), which by an estimate puts about 1% of such cases off by 0.02 to 0.05 eV, or over 10% of a small value.", "search": "Paths were searched with the potential PET-MAD (PET-MAD-S 1.6, learned from r²SCAN without spin), with D3(BJ) added. From 1 choice of reacting atoms it relaxed 152 poses with the bonds half made, tried to climb from 2 of them to saddles, and drove the bonds from 16 other starts, and found 17 paths, repeats included. 2 of the lowest paths were then tried in DFT. The record gives one that runs downhill from the gas if there is one, and otherwise the lowest, preferring those without side reactions. Each saddle has a negative curvature in DFT, and was followed down on both sides. A lower path, or another reaction altogether, may exist. Any barrier between the gas and the path's start wasn't searched for in DFT. Beside those counts, a second search from 23 new starts, with another learned potential, offered DFT one further path. The path that is given came from it. The lowest product was also sought by a second search, from new starts. Adsorbed forms were then sought again, by 266 relaxations on PET-MAD, this time also keeping those in which a proton passes to a base. DFT relaxed 1 of the new forms, which gave the adsorbed complex. That further search for adsorbed forms also began on O atoms within 5.8 Å of the reacting atom, as it did in only a few like steps.", "clusters": "A value “on a cluster” is the slab's in HSE06-D3(BJ), plus the named method's less HSE06-D3(BJ)'s on C3H12F2Si2, which is cut from each structure around the reacting atoms, with H on its 3 cut bonds. A gas is its own cluster. Those runs are PySCF's, all-electron and scalar-relativistic (X2C), with density fitting and no counterpoise correction. The functionals are in x2c-TZVPPall with added diffuse functions, and the VV10 and rVV10 terms are evaluated on densities that were converged without them. CCSD(T) is on restricted Hartree–Fock orbitals in x2c-TZVPPall, with a frozen core, and without the empty natural orbitals that MP2 and HSE06 hardly fill. MP2 adds those orbitals and the step to x2c-QZVPPall with diffuse functions, without extrapolating. Whatever the cluster leaves out, such as most of a molecule's binding by dispersion, stays the hybrid's. As a test of the cut, the change from r²SCAN+rVV10 to HSE06-D3(BJ) in the reaction energy differs by 0.03 eV between cluster and slab, or 2% of that value. In six steps of deposition, ωB97M-V's values on a cluster lay a mean 0.07 eV (6%) from its values on the whole slab in our DFT code, mostly binding more, and 0.19 eV (25%) for one adsorption.", "zero_point_terms": "They are harmonic, from the vibrations of 16 atoms at and around the reacting bonds, with all the others held. DFT's are from central differences of 0.03 Å, which soften the turning of an X–H, so that a free H₂'s or HF's reads up to about 200i cm⁻¹. "}, "known_errors": ["Where 17 saddles from the same search were set against experiments, mostly for small molecules on silicon and metals, r²SCAN+rVV10's energy from the gas was off by 0.38 eV on average (70% of their mean size), and too low in 16. Against seven measured activation energies of eliminations from silanes, halodisilanes and germanes in the gas, r²SCAN+rVV10 with zero-point terms was off by 0.18 eV on average (8%), and missed our mark on the changes between like reactions (0.28 eV off, or about 100% of their mean size). On those molecules ωB97M-V (7%) and CCSD(T) (5%) met our marks. The highest step of one atom's removal didn't predict the measured activation energies of eight whole etches of Si and SiO₂, and missed our mark. Three of those, all by halogens or their atoms, had a stage for which no path to a stable product was found, and the other five were off by 0.8 eV on average (about 80%). These checks, and any counts of repeated searches, are from calculations in our DFT code, another code. The quickest 26 of 28 steps that were searched afresh in both codes had the same sort of outcome, though in one a search found only a part of the path. Their r²SCAN+rVV10 barriers and other energies differed by a mean 0.018 eV (under 2%), and by at most 0.05 eV but for two reaction energies (0.13 and 0.28 eV), whose searches probably found different products. The other 2 weren't compared.", "In a random 44 steps with a whole barrier, a harder search from another seed moved that by a mean 0.04 eV (3%), and lowered no highest saddle by over 0.05 eV, but in two it found only a barrier 0.3 or 0.5 eV (5 or 48%) higher. Of eight with a partial or stray path, it lowered one by 1.05 eV (75% of those barriers' mean). Of 11 with no barrier, it gave a saddle in one. ", "Energies are electronic ones, extrapolated to no smearing, with no zero-point, thermal or entropy terms and no spin–orbit coupling. They hold for this slab and coverage, and the slab's size wasn't varied for this case.", "A lower adsorbed form may still lie nearby. "], "reacting_bonds": {"mechanism_searched": "The reacting Si atom gains F, and the C atom from which it parts gains H.", "site_and_mechanism": "directly", "bonds_to_form": ["Si112–F124", "C111–H125"], "bonds_to_break": ["F124–H125", "Si112–C111"]}, "outcome": "One saddle was found on the path.", "values": [{"quantity": "barrier", "definition": "The energy of the saddle less that of the adsorbed complex. The path itself starts 0.37 eV above the latter, and no barrier between those two was calculated.", "eV": {"r²SCAN+rVV10": 1.88, "CCSD(T) on a cluster": null, "HSE06-D3(BJ)": 2.02, "rev-vdW-DF2": 1.84, "RPBE": 2.03, "ωB97M-V on a cluster": null, "r²SCAN+rVV10 on a finer k-mesh": 1.88}, "agreement": "The slab's 3 methods with dispersion span 0.18 eV, or 10% of r²SCAN+rVV10's value.", "zero_point_term_to_add_eV": {"r²SCAN+rVV10": -0.09}}, {"quantity": "saddle's energy from the gas", "definition": "The energy of the saddle less that of the reactants apart. It's negative where the saddle lies below the gas's level.", "eV": {"r²SCAN+rVV10": 1.13, "CCSD(T) on a cluster": 1.49, "HSE06-D3(BJ)": 1.31, "rev-vdW-DF2": 1.13, "RPBE": 1.5, "ωB97M-V on a cluster": 1.33, "r²SCAN+rVV10 on a finer k-mesh": 1.13}, "agreement": "The slab's 3 methods with dispersion agree on the sign, and span 0.18 eV, or 16% of r²SCAN+rVV10's value. RPBE, without dispersion, has the same sign as r²SCAN+rVV10.", "zero_point_term_to_add_eV": {"r²SCAN+rVV10": -0.01}}, {"quantity": "reverse barrier", "definition": "The energy of the saddle less that of the path's end.", "eV": {"r²SCAN+rVV10": 2.72, "CCSD(T) on a cluster": 3.0, "HSE06-D3(BJ)": 2.74, "rev-vdW-DF2": 2.59, "RPBE": 2.84, "ωB97M-V on a cluster": 2.83, "r²SCAN+rVV10 on a finer k-mesh": 2.72}, "agreement": "The slab's 3 methods with dispersion span 0.15 eV, or 6% of r²SCAN+rVV10's value.", "zero_point_term_to_add_eV": {"r²SCAN+rVV10": -0.1}}, {"quantity": "adsorption energy", "definition": "The energy of the adsorbed complex less that of the reactants apart. It's negative where the gas binds, before it reacts. Only places near the reacting sites were searched.", "eV": {"r²SCAN+rVV10": -0.75, "CCSD(T) on a cluster": null, "HSE06-D3(BJ)": -0.71, "rev-vdW-DF2": -0.71, "RPBE": -0.52, "ωB97M-V on a cluster": null, "r²SCAN+rVV10 on a finer k-mesh": -0.75}, "agreement": "The slab's 3 methods with dispersion agree on the sign, and span 0.04 eV, or 5% of r²SCAN+rVV10's value. RPBE, without dispersion, has the same sign as r²SCAN+rVV10.", "zero_point_term_to_add_eV": {"r²SCAN+rVV10": 0.07}}, {"quantity": "reaction energy", "definition": "The energy of the products apart less that of the reactants apart. It's negative where the step releases energy. The surface after was relaxed from this path's end, and may not be in its lowest form.", "eV": {"r²SCAN+rVV10": -1.17, "CCSD(T) on a cluster": -1.1, "HSE06-D3(BJ)": -1.0, "rev-vdW-DF2": -1.1, "RPBE": -1.57, "ωB97M-V on a cluster": -1.08, "r²SCAN+rVV10 on a finer k-mesh": -1.17}, "agreement": "The slab's 3 methods with dispersion agree on the sign, and span 0.17 eV, or 15% of r²SCAN+rVV10's value. RPBE, without dispersion, has the same sign as r²SCAN+rVV10.", "zero_point_term_to_add_eV": {"r²SCAN+rVV10": 0.07}}, {"quantity": "reaction energy before anything leaves", "definition": "The energy of the path's end less that of the reactants apart.", "eV": {"r²SCAN+rVV10": -1.59, "CCSD(T) on a cluster": -1.51, "HSE06-D3(BJ)": -1.43, "rev-vdW-DF2": -1.46, "RPBE": -1.34, "ωB97M-V on a cluster": -1.5, "r²SCAN+rVV10 on a finer k-mesh": -1.59}, "agreement": "The slab's 3 methods with dispersion agree on the sign, and span 0.16 eV, or 10% of r²SCAN+rVV10's value. RPBE, without dispersion, has the same sign as r²SCAN+rVV10.", "zero_point_term_to_add_eV": {"r²SCAN+rVV10": 0.09}}, {"quantity": "desorption energy of what leaves", "definition": "The energy of the products apart less that of the path's end. It includes the surface's relaxation afterwards, and no barrier to it was searched for.", "eV": {"r²SCAN+rVV10": 0.42, "CCSD(T) on a cluster": 0.41, "HSE06-D3(BJ)": 0.43, "rev-vdW-DF2": 0.36, "RPBE": -0.23, "ωB97M-V on a cluster": 0.43, "r²SCAN+rVV10 on a finer k-mesh": 0.42}, "agreement": "The slab's 3 methods with dispersion agree on the sign, and span 0.07 eV, or 17% of r²SCAN+rVV10's value. RPBE, without dispersion, has the opposite sign to r²SCAN+rVV10.", "zero_point_term_to_add_eV": {"r²SCAN+rVV10": -0.01}}], "rate_constants": {"about": "log₁₀ of rates in s⁻¹ over one saddle at one site, by harmonic transition-state theory. Each takes its method's energies, and r²SCAN+rVV10's quantum vibrations of the atoms that the zero-point terms cover, with those under 50 cm⁻¹ raised to that. The spread is that of the methods with dispersion. It isn't the whole error, since tunnelling, other paths, anharmonic motion and the other atoms' entropy are left out. None is given where a barrier is too low for the theory, or from a molecule that the method binds by under 3kT. They haven't been checked against measurements, and aren't rates of growth or etching.", "tables": [{"of": "From the gas over the saddle. It's for a free site and an ideal gas at 1 Torr, and holds while adsorbed molecules mostly desorb again. None is given where they would mostly fill the site.", "rates": [{"celsius": 250, "log10_per_second": {"r²SCAN+rVV10": -7.7, "CCSD(T) on a cluster": -11.2, "HSE06-D3(BJ)": -9.5, "rev-vdW-DF2": -7.7, "RPBE": -11.3, "ωB97M-V on a cluster": -9.6}, "spread_in_decades": 3.5}, {"celsius": 600, "log10_per_second": {"r²SCAN+rVV10": -3.4, "CCSD(T) on a cluster": -5.5, "HSE06-D3(BJ)": -4.5, "rev-vdW-DF2": -3.4, "RPBE": -5.6, "ωB97M-V on a cluster": -4.6}, "spread_in_decades": 2.1}]}, {"of": "From the adsorbed complex over the saddle. The molecule can desorb instead, so this doesn't rank gases by how readily they react.", "rates": [{"celsius": 25, "log10_per_second": {"r²SCAN+rVV10": -17.6, "HSE06-D3(BJ)": -20.0, "rev-vdW-DF2": -17.0, "RPBE": -20.1}, "spread_in_decades": 3.0}, {"celsius": 250, "log10_per_second": {"r²SCAN+rVV10": -4.6, "HSE06-D3(BJ)": -5.9, "rev-vdW-DF2": -4.2, "RPBE": -6.0}, "spread_in_decades": 1.7}, {"celsius": 600, "log10_per_second": {"r²SCAN+rVV10": 2.4, "HSE06-D3(BJ)": 1.6, "rev-vdW-DF2": 2.6, "RPBE": 1.6}, "spread_in_decades": 1.0}]}, {"of": "Backwards from the path's end over the saddle. The molecule can desorb instead, so this doesn't rank gases by how readily they react.", "rates": [{"celsius": 25, "log10_per_second": {"r²SCAN+rVV10": -32.6, "CCSD(T) on a cluster": -37.4, "HSE06-D3(BJ)": -32.9, "rev-vdW-DF2": -30.5, "RPBE": null, "ωB97M-V on a cluster": -34.5}, "spread_in_decades": 6.9}, {"celsius": 250, "log10_per_second": {"r²SCAN+rVV10": -13.7, "CCSD(T) on a cluster": -16.4, "HSE06-D3(BJ)": -13.9, "rev-vdW-DF2": -12.5, "RPBE": null, "ωB97M-V on a cluster": -14.8}, "spread_in_decades": 3.9}, {"celsius": 600, "log10_per_second": {"r²SCAN+rVV10": -3.6, "CCSD(T) on a cluster": -5.3, "HSE06-D3(BJ)": -3.8, "rev-vdW-DF2": -2.9, "RPBE": null, "ωB97M-V on a cluster": -4.3}, "spread_in_decades": 2.4}]}]}, "notes": ["A separate search over sites and conformers found no product of this equation alone that lies more than 0.05 eV below this path's.", "CCSD(T) on a cluster gave no energy for the adsorbed complex. That calculation wasn't run.", "ωB97M-V on a cluster gave no energy for the adsorbed complex. That calculation wasn't run."], "states": {"about": "All of these are r²SCAN+rVV10's, unless a key names another method. An atom's number is its place in the cell, and a bonded neighbour is any atom within about 1.3 times the sum of the covalent radii, which at a saddle can be a mere contact. Energies count from the surface before the step, with any arriving gas far away. An imaginary wavenumber is from DFT's curvature along a direction that the optimiser's model gave, so its size is roughly a lower limit. Stiff vibrations are the harmonic ones above 1300 cm⁻¹, of the atoms around the reacting bonds alone. A slab's gap and edges are those of the whole thin slab at its k-points, surface states and underside included, so they aren't the material's own. Where a molecule has no bound empty level, its LUMO is a state of its box. The dipole is the whole cell's, and is positive where its positive end is on top. Bader's charges are from VASP's smooth valence density, in basins that critic2 found, and in tests lay up to 0.23 e from those of our DFT code (about 6% of Si's, and 10% of H's). ", "in_order": [{"state": "the surface before the step", "is": "a minimum", "lengths_Å": {"Si112–C111": 1.86}, "bonded_neighbours_Å": {"C111": "H123 1.10, H122 1.10, Si81 1.84, Si112 1.86", "Si112": "F121 1.65, C113 1.85, C117 1.85, C111 1.86"}, "bader_charges_e": {"C111": -1.5, "Si112": 2.89}, "gap_eV": {"r²SCAN+rVV10": 6.52, "HSE06-D3(BJ)": 7.31}, "band_edges_from_the_vacuum_eV": {"r²SCAN+rVV10": {"highest_filled": -7.63, "lowest_empty": -1.11}, "HSE06-D3(BJ)": {"highest_filled": -8.32, "lowest_empty": -1.01}}, "dipole_e_Å": 0.34, "angles_deg": {"Si112–C111–Si81": 113}}, {"state": "the arriving gas", "is": "a molecule of HF", "lengths_Å": {"F124–H125": 0.92}, "stiff_vibrations_per_cm": [4055], "bonded_neighbours_Å": {"F124": "H125 0.92", "H125": "F124 0.92"}, "bader_charges_e": {"F124": -0.77, "H125": 0.77}, "homo_lumo_gap_eV": {"r²SCAN+rVV10": 9.72, "HSE06-D3(BJ)": 10.73}}, {"state": "the adsorbed complex", "is": "a minimum off the path, the lowest that was found with the gas whole, which may lie at another site", "energy_eV": -0.75, "lengths_Å": {"F124–H125": 1.0, "H125–O105": 1.44, "F124–H104": 1.8}, "bonded_neighbours_Å": {"H104": "O100 0.97", "O105": "H108 0.98, Si82 1.65", "F124": "H125 1.00", "H125": "F124 1.00"}, "bader_charges_e": {"H104": 0.69, "O105": -1.51, "F124": -0.81, "H125": 0.77, "sum over the atoms from the gas": -0.05}, "gap_eV": {"r²SCAN+rVV10": 6.35, "HSE06-D3(BJ)": 7.16}, "dipole_e_Å": 0.23}, {"state": "the path's start", "is": "a minimum", "energy_eV": -0.38, "lengths_Å": {"Si112–F124": 3.34, "C111–H125": 2.78, "F124–H125": 0.94, "Si112–C111": 1.86}, "bonded_neighbours_Å": {"C111": "H123 1.10, H122 1.10, Si81 1.83, Si112 1.86", "Si112": "F121 1.66, C113 1.84, C117 1.85, C111 1.86", "F124": "H125 0.94", "H125": "F124 0.94"}, "bader_charges_e": {"C111": -1.47, "Si112": 2.89, "F124": -0.82, "H125": 0.78, "sum over the atoms from the gas": -0.04}, "gap_eV": {"r²SCAN+rVV10": 6.49, "HSE06-D3(BJ)": 7.33}, "dipole_e_Å": 0.08}, {"state": "the saddle", "is": "a saddle", "energy_eV": 1.13, "lengths_Å": {"Si112–F124": 1.9, "C111–H125": 1.3, "F124–H125": 1.24, "Si112–C111": 2.11}, "angles_deg": {"H125–F124–Si112": 66, "C111–Si112–F124": 77, "F124–H125–C111": 157, "Si112–C111–H125": 59}, "imaginary_wavenumber_per_cm": 765, "bonded_neighbours_Å": {"C111": "H122 1.09, H123 1.11, H125 1.30, Si81 1.86, Si112 2.11", "Si112": "F121 1.71, F124 1.90, H125 1.81, C117 1.85, C113 1.85, C111 2.11", "F124": "H125 1.24, Si112 1.90", "H125": "F124 1.24, C111 1.30, Si112 1.81"}, "bader_charges_e": {"C111": -1.33, "Si112": 2.92, "F124": -0.8, "H125": 0.47}, "gap_eV": {"r²SCAN+rVV10": 6.65, "HSE06-D3(BJ)": 7.52}, "dipole_e_Å": 0.11}, {"state": "the path's end", "is": "a minimum", "energy_eV": -1.59, "lengths_Å": {"Si112–F124": 1.59, "C111–H125": 1.09, "F124–H125": 2.76, "Si112–C111": 3.97}, "bonded_neighbours_Å": {"C111": "H125 1.09, H122 1.09, H123 1.09, Si81 1.84", "Si112": "F124 1.59, F121 1.63, C117 1.83, C113 1.83", "F124": "Si112 1.59", "H125": "C111 1.09"}, "bader_charges_e": {"C111": -0.68, "Si112": 3.01, "F124": -0.85, "H125": -0.03}, "gap_eV": {"r²SCAN+rVV10": 6.7, "HSE06-D3(BJ)": 7.66}, "dipole_e_Å": 0.15}, {"state": "the surface after the step", "is": "a minimum", "lengths_Å": {"C111–H125": 1.09}, "stiff_vibrations_per_cm": [1434, 1441, 3027, 3110, 3117], "bonded_neighbours_Å": {"C111": "H122 1.09, H125 1.09, H123 1.09, Si81 1.83", "H125": "C111 1.09"}, "bader_charges_e": {"C111": -0.68, "H125": -0.03}, "gap_eV": {"r²SCAN+rVV10": 6.63, "HSE06-D3(BJ)": 7.57}, "band_edges_from_the_vacuum_eV": {"r²SCAN+rVV10": {"highest_filled": -7.98, "lowest_empty": -1.35}, "HSE06-D3(BJ)": {"highest_filled": -8.83, "lowest_empty": -1.27}}, "dipole_e_Å": 0.15}, {"state": "the leaving gas", "is": "a molecule of SiC₂H₆F₂", "lengths_Å": {"Si112–F124": 1.59}, "bonded_neighbours_Å": {"Si112": "F124 1.59, F121 1.59, C113 1.84, C117 1.84", "F124": "Si112 1.59"}, "bader_charges_e": {"Si112": 3.05, "F124": -0.85}, "homo_lumo_gap_eV": {"r²SCAN+rVV10": 7.61, "HSE06-D3(BJ)": 7.99}}]}, "structures": {"about": "Positions in Å of the reacting groups and the atoms that hold them, with the vacuum along +z. The minima and saddles are r²SCAN+rVV10's. The slab is periodic in its plane, so two bonded atoms may be printed a cell apart.", "the path's start": "Si81 5.13 12.30 12.81; C111 4.91 11.65 14.51; Si112 4.22 12.89 15.72; C113 4.41 12.32 17.46; H114 5.47 12.34 17.74; H115 3.87 12.95 18.16; H116 4.06 11.29 17.58; C117 4.68 14.66 15.46; H118 4.52 14.99 14.43; H119 4.08 15.30 16.11; H120 5.73 14.83 15.70; F121 2.59 12.86 15.39; H122 4.23 10.79 14.48; H123 5.87 11.28 14.88; F124 7.52 13.16 15.30; H125 7.21 13.21 14.42", "the saddle": "Si81 5.09 12.32 12.79; C111 4.99 11.59 14.49; Si112 4.33 13.04 15.86; C113 3.79 12.43 17.53; H114 4.43 12.83 18.31; H115 2.75 12.70 17.73; H116 3.86 11.34 17.57; C117 4.61 14.82 15.45; H118 4.79 14.95 14.37; H119 3.72 15.40 15.68; H120 5.46 15.23 15.98; F121 2.81 12.90 15.11; H122 4.19 10.86 14.65; H123 5.89 10.94 14.49; F124 6.15 12.77 16.35; H125 5.76 12.01 15.45", "the path's end": "Si81 5.08 12.28 12.81; C111 5.02 11.42 14.43; Si112 3.40 14.34 16.58; C113 2.10 15.27 17.48; H114 2.54 16.01 18.16; H115 1.45 15.81 16.77; H116 1.47 14.60 18.06; C117 4.55 15.32 15.54; H118 5.24 14.68 14.98; H119 4.00 15.92 14.82; H120 5.15 15.99 16.15; F121 2.65 13.26 15.63; H122 4.25 10.64 14.46; H123 5.98 10.91 14.59; F124 4.22 13.44 17.60; H125 4.87 12.09 15.28"}, "run_times": ["relaxations with the learned potential PET-MAD and D3(BJ) (123 atoms): 266 s on 8 vCPUs (AMD EPYC).", "search for the step's paths with the learned potential PET-MAD and D3(BJ) (125 atoms): 2,709 s on 16 vCPUs (AMD EPYC).", "starts for a second search with the learned potential PET-MAD and D3(BJ) (125 atoms): 387 s on 8 vCPUs (AMD EPYC).", "searches for saddles and their ends with a learned potential, and not DFT (125 atoms): 41 s on one shared H100.", "single points on a second search's paths with the learned potential PET-MAD and D3(BJ) (125 atoms): 77 s on 4 vCPUs (Intel Xeon).", "search for the lowest product with the learned potential PET-MAD and D3(BJ) (125 atoms): 585 s on 16 vCPUs (AMD EPYC).", "first guesses at the step's saddles with the learned potential PET-MAD and D3(BJ) (125 atoms): 368 s on 16 vCPUs (Intel Xeon).", "relaxations with a learned potential, and not DFT (114 atoms): 28 s on one shared H100.", "checks of the proposed structures with the learned potential PET-MAD and D3(BJ) (125 atoms): 73 s on 8 vCPUs (AMD EPYC).", "search for adsorbed complexes with the learned potential PET-MAD and D3(BJ), 2 runs (125 atoms): 799 to 946 s each on 16 vCPUs (AMD EPYC).", "single points of a molecule or a capped cluster in HSE06-D3(BJ), ωB97M-V, r²SCAN+rVV10, in a triple-zeta basis, in PySCF, 7 runs (2 to 19 atoms): 10 to 127 s each on 8 vCPUs (AMD EPYC, Intel Xeon).", "CCSD(T) of a molecule or a capped cluster in a triple-zeta basis, with MP2 in a quadruple-zeta one, in PySCF, 4 runs (2 to 17 atoms): 10 to 184 s each on 8 vCPUs (AMD EPYC, Intel Xeon).", "CCSD(T) of a molecule or a capped cluster in a triple-zeta basis, with MP2 in a quadruple-zeta one, in PySCF, 3 runs (19 atoms): 231 to 340 s each on 16 vCPUs (AMD EPYC)."]}